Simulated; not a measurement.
{"formula": "AgNi2RuO6", "space_group": "R3", "property": "orbital make-up of the electronic states", "method": {"name": "r²SCAN+U (U = 2.4 eV on Ni), with Löwdin's projections of the states", "program": "our DFT code", "known_error": "In our tests on eleven compounds of Cr to Ni, VASP's U, which acts on other orbitals than our DFT code's, gave the d states 1 to 9 points more of the valence edge, in one made the lowest empty state another band's, and moved the d states' centre up by up to 0.4 eV and the anion's p down by up to 0.6 in the five where those were compared, while another choice of orbitals often changes a share by 10 to 60% of itself."}, "notes": ["Our DFT code projects the states on free atoms' orbitals, made orthogonal by Löwdin's method, and our own script averages over energy, so counts and shares are approximate.", "A shell's centre is the mean energy of the middle 80% of its filled states, over all its element's atoms, and its marks are the means around their 10% and 90% points. Its count includes its share of the bonds, so a formally empty shell has one too.", "What a shell has below the lowest energy that is counted, as in the 2s bands of N, O and F, is left out, so its count can be short.", "Energies are from the valence-band top, and states are counted down to −12 eV. A shell may have gaps between its marks, so its centre is a mean and needn't be a level. Weight in a distant band can pull a mark far out, and the centre too.", "The U lowers the filled states of the shell that it acts on and raises the empty ones, so these figures depend on its size.", "The shares of the highest filled and the lowest empty state are means over any states that are degenerate with them. Those within 0.3 eV can differ, since a flatter band nearby can outweigh that state.", "The rest of the states lies in shells that aren't named, such as most elements' outer s, or in no orbital, as between the atoms. Most metals' empty p shells aren't projected on, so their neighbours' counts and shares take in part of that weight.", "The remaining notes are on the crystal's structure and ground state.", "r²SCAN+U can choose the wrong magnetic order, or give one to a crystal that really has none."], "caution": "The crystal's structure or ground state is in some doubt; see the notes after the results.", "values": {"filled_shells": {"Ag 4d": {"electrons_per_atom": 9.3, "centre_eV": -3.79, "lower_mark_eV": -6.1, "upper_mark_eV": -1.5}, "Ni 3d": {"electrons_per_atom": 8.2, "centre_eV": -2.98, "lower_mark_eV": -5.7, "upper_mark_eV": -1.1}, "Ru 4d": {"electrons_per_atom": 5.6, "centre_eV": -4.41, "lower_mark_eV": -6.9, "upper_mark_eV": -0.7}, "O 2p": {"electrons_per_atom": 4.9, "centre_eV": -3.67, "lower_mark_eV": -6.5, "upper_mark_eV": -0.9}}, "shares_within_0.3_eV_of_the_valence_band_top_percent": {"O 2p": 56, "Ru 4d": 20, "Ni 3d": 14, "Ag 4d": 6, "the rest": 3}, "shares_within_0.3_eV_of_the_conduction_band_bottom_percent": {"O 2p": 56, "Ag 4d": 26, "Ru 4d": 10, "Ni 3d": 5, "the rest": 4}, "shares_of_the_highest_filled_state_percent": {"O 2p": 56, "Ru 4d": 26, "Ni 3d": 13, "Ag 4d": 2, "the rest": 3}, "shares_of_the_lowest_empty_state_percent": {"O 2p": 54, "Ag 4d": 33, "Ni 3d": 4, "Ru 4d": 4, "the rest": 4}, "other_spins_edge_below_the_valence_band_top_eV": 0.19, "other_spins_edge_above_the_conduction_band_bottom_eV": 0.53, "top_and_bottom_have_opposite_spins": false}, "structure": {"cell": {"a": 5.136, "c": 14.003}, "sites": [["Ag", "3a", 0, 0, 0], ["Ni", "3a", 0, 0, 0.2038], ["Ni", "3a", 0, 0, 0.7073], ["Ru", "3a", 0, 0, 0.5067], ["O", "9b", 0.0023, 0.3485, 0.7778], ["O", "9b", 0.0597, 0.6915, 0.2689]], "relaxed_in": "r²SCAN+U (U = 2.4 eV on Ni)", "starting_structure": "a calculated one from the Alexandria database"}, "ground_state": {"method": "r²SCAN+U", "program": "our DFT code", "energy_above_hull_meV_per_atom": 54, "magnetic_order": "ferrimagnetic"}, "notes_on_the_results": {"notes": ["The remaining notes are on the crystal's structure and ground state.", "The electrons with a U may settle in several states, and this is the lowest that a search found in this cell.", "The crystal has moments on Ag and Ru, which have no U, and in our tests on such compounds the gap in r²SCAN+U was typically a third of HSE06's.", "The ground state leaves out spin–orbit coupling, which is strong on Ru, and can change or remove the moments, and with them the order and any gap."]}, "run_times": {"this_property": ["Our DFT code, r²SCAN+U single point with density of states (10 atoms, 7×7×7 k-mesh, 13×13×13 k-mesh for the density of states, spin-polarised): 61 s on 16 vCPUs (AMD EPYC)."]}}